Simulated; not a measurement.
{"formula": "YPtSb", "space_group": "F-43m", "property": "an insulator's optical gap, which is its quasiparticle gap less the exciton's binding", "method": {"name": "G₀W₀ with the Wannier–Mott model, starting from the crystal as relaxed in r²SCAN", "program": "dft", "as_run": ["Optical gap by G₀W₀, with the Wannier–Mott model in place of the Bethe–Salpeter equation, in the DFT code, from r²SCAN's states on its structure from r²SCAN. Spin–orbit coupling, phonons and the ions' screening are left out."], "by_quantity": ["optical gap: G₀W₀ and the Wannier–Mott model, for the lowest exciton, which may be dark or indirect; with the binding by the Wannier–Mott model"], "in_general": "The lowest singlet exciton's binding energy is taken off G₀W₀'s gap from r²SCAN, which copper can make 1 eV too low. Spin–orbit coupling, phonons and the ions' screening are left out. The result missed 45 measured optical gaps above 3 eV by 0.4 eV on average, against HSE06's 0.8. It was 0.3 eV too high in d⁰ and f⁰ oxides under 5 eV, probably partly because our basis is incomplete, and averaged 0.3 too low above 5 eV. The DFT code calculates the quasiparticle levels and solves the equation. Our own scripts extrapolate both in k-points and basis, subtract the binding from the gap, and use the Wannier–Mott formula for an exciton that is too wide.", "caveats": ["No parameter was fitted to measurement, but r²SCAN is G₀W₀'s usual start here because it came nearest to measured gaps in tests, which may have included this crystal."]}, "notes": ["Optical gap by G₀W₀, with the Wannier–Mott model in place of the Bethe–Salpeter equation, in the DFT code, from r²SCAN's states on its structure from r²SCAN. Spin–orbit coupling, phonons and the ions' screening are left out."], "structure": {"cell": {"a": 6.585}, "sites": [["Y", "4a", 0, 0, 0], ["Pt", "4c", 0.25, 0.25, 0.25], ["Sb", "4b", 0.5, 0.5, 0.5]], "relaxed_in": "r²SCAN", "starting_structure": "a measured one from the Crystallography Open Database"}, "values": {"optical_gap_by_G₀W₀_and_the_Wannier–Mott_model_in_eV": "0.61 (with the binding by the Wannier–Mott model)", "energy_of_the_lowest_direct_exciton_by_G₀W₀_and_the_Wannier–Mott_model_in_eV": 0.61, "excess_of_the_least_direct_gap_over_the_band_gap_by_G₀W₀_before_the_exciton_in_eV": 0, "binding_energy_of_the_exciton_that_the_optical_gap_counts_in_eV": "0.0 (by the Wannier–Mott model)", "band_gap_by_G₀W₀_before_the_exciton_in_eV": 0.61, "is_found_to_have_a_dark_or_weak_lowest_exciton_with_no_bright_line_within_0.4_eV_(counted_as_no_if_its_brightness_isn't_calculated)": false}, "notes_on_the_results": {"notes": ["Band gap by G₀W₀: 0.61 eV, direct, at Γ.", "The bands' curvature at r²SCAN's least direct gap suggests an exciton with a radius of 280 Å, too wide for the equation's k-meshes, so the equation wasn't tried. The Wannier–Mott model stands in, with r²SCAN's masses and an electronic permittivity of 17.91 by perturbation theory. It gives a binding energy of 0.00 eV. The exciton's brightness isn't calculated.", "Optical gap: 0.61 eV, with a numerical error of about 0.06 eV.", "Spin–orbit coupling narrows r²SCAN's gap by 0.20 eV, which isn't included."], "on_the_method": {"caveats": ["The bands' curvature at r²SCAN's least direct gap suggests an exciton with a radius of 280 Å, too wide for the equation's k-meshes, so the equation wasn't tried. The Wannier–Mott model stands in, with r²SCAN's masses and an electronic permittivity of 17.91 by perturbation theory. It gives a binding energy of 0.00 eV."], "uncertainty_of_the_calculation": {"optical gap": "0.06 eV"}}}, "run_times": {"this_calculation": ["G₀W₀@r²SCAN quasiparticle energies with their ground state, 6 runs (3 atoms): from 5 s (2×2×2 k-mesh, 184 bands, 100 eV screening cutoff) to 25 s (2×2×2 k-mesh, 1,322 bands, 400 eV screening cutoff) on 4 vCPUs (Intel Xeon), summing to 82 s.", "r²SCAN single point with band energies, 3 runs (3 atoms): from 4 s (7×7×7 k-mesh, bands at 13 k-points) to 6 s (8×8×8 k-mesh, bands at 53 k-points) on 4 vCPUs (Intel Xeon), summing to 14 s.", "r²SCAN DFPT permittivity and Born charges with their ground state (3 atoms, 10×10×10 k-mesh, 12×12×12 non-uniform k-mesh for the field's response in a reduced basis): 3.0 min on 4 vCPUs (Intel Xeon).", "r²SCAN+SOC single point with band energies, 2 runs (3 atoms, 6×6×6 k-mesh): 7 s (bands at 7 k-points) and 9 s (with a search for the band edges over many further k-points) on 4 vCPUs (Intel Xeon).", "Together these used 20 vCPU-minutes."]}}